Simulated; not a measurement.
{"compound": "Ga(iPr-amd)2Cl", "formula": "C16H34ClGaN4", "g_per_mol": 387.6, "ligands_with_charges_guessed_from_their_bond_lengths": {"iPr-amd": "CC(C)N=C(C)[N-]C(C)C, bound by 2 N", "Cl": "[Cl-], bound by 1 Cl"}, "crystal": "The start is a measured structure (at 120 K, Brazeau et al., 2007, doi:10.1039/b706044k; COD 7005847). As it's used here, it's in C2/c and is made of molecules, with 2 C16H34ClGaN4 in a primitive cell.", "method": "Plane-wave PAW DFT in VASP 6.6.1, at 520 eV, without spin–orbit coupling. rev-vdW-DF2 relaxed the crystal, with its cell and in its starting symmetry unless a mode at Γ proved clearly unstable, and the free molecule. r²SCAN-D4, r²SCAN+rVV10 and, in all but the dearest crystals, PBE0-D4 are single points on those structures. The compound is taken to stay this crystal and to evaporate whole: melting, other crystal forms, the loss of a ligand and decomposition weren't calculated, so a value doesn't show that it can be sublimed. Each molecule is in a cube that keeps it over 9 Å from its images, with a dipole correction. The crystal's k-mesh is 2×2×2 for its energies, in a primitive cell of 8.5×8.5×14.0 Å, and repeats over at least 10.5 Å for its relaxation. PBE0's exact exchange is cut off at 7 Å in both phases. No larger or smaller molecule was tried in the vapour. Its vibrations weren't calculated, so it has no vapour pressure, and the crystal's stability is untested.", "known_errors": ["In a check against measurements, rev-vdW-DF2 met our marks for enthalpies and temperatures, but missed our mark for changes between like compounds. They're mostly halides, carbonyls, cyclopentadienyls and β-diketonates, with no amide or alkoxide. Some vibrations, single points and gases' shapes were redone after its first scores.", "On 69 measured crystals the enthalpy's mean error was 13% in rev-vdW-DF2, 13% in r²SCAN-D4, 19% in r²SCAN+rVV10 and 11% in PBE0-D4, with biases of +8%, +3%, +17% and +3%. Part of that is the measurements', as two of one compound differ by 13% on average, in the 39 that have several. In rev-vdW-DF2 the change between 92 like pairs was off by 14 kJ/mol (81% of its mean size), with the right sign in 40 of the 53 changes of 10 kJ/mol or more.", "On 29, the kelvins at which a measured pressure is reached were off by 8%, 12%, 8% and 12%, in that order of methods, and the pressures by a mean 1.0, 1.6, 1.0 and 1.7 powers of ten. For the 16 metal-organics, hypothetical packings included, log10 of the calculated pressure over the measured one averaged +1.2, +1.9, +0.1 and +2.4, and 9 M(acac)3's entropies of sublimation were 12 to 20% too high, which r²SCAN+rVV10's high enthalpies offset.", "Hypothetical packings were off by 24% in 25 enthalpies and 15% in 6 temperatures, in rev-vdW-DF2. The worst temperature, ZrBr4's, was off by -44%.", "A second DFT program, our DFT code, repeated 44 early crystals' static energies on the same structures. It differed by a mean 1.5% in r²SCAN+rVV10, but was always lower in rev-vdW-DF2: by 4 to 7% for compounds with carbon, and by up to 18% for halides.", "In small crystals, 680 eV (six tested) or finer grids (five) moved the static energies by 0.6% at most. Another 3 Å on the least vacuum and the mesh's least repeat (eleven) moved them by up to 0.3%, or 2% in SbI3. A larger cell for the vibrations moved six crystals' entropies by up to 1.6%, and their lowest optical modes by up to 7%, but in 39 whose first cell had forces of over 0.04 eV/Å it moved the entropy by up to 6%, and in 17 of those a low mode by 10 to 58%. ", "For a random 30 early molecules of over 35 atoms, a longer search of the gas's shapes, from another seed, gained at most 0.6 kJ/mol (0.3% of the static energy). "], "spin": {"net_unpaired_electrons": "0", "about": "No other spin of the crystal's own molecule was calculated."}, "sublimation": [{"change": "Ga(iPr-amd)2Cl, crystal → Ga(iPr-amd)2Cl, gas", "static_energy_kJ_per_mol": {"rev-vdW-DF2": 145.0, "r²SCAN-D4": 131.5, "r²SCAN+rVV10": 151.0, "PBE0-D4": 123.8, "range": "27.2 kJ/mol, 20% of their mean size"}, "enthalpy_at_298_K_kJ_per_mol_guessed_as_2RT_less": {"rev-vdW-DF2": 140.0, "r²SCAN-D4": 126.5, "r²SCAN+rVV10": 146.0, "PBE0-D4": 118.9, "range": "27.1 kJ/mol, 20% of their mean size"}}], "parts_of_the_first_static_energy_kJ_per_mol": {"parting_the_rigid_molecules_in_rev-vdW-DF2": 154.6, "their_relaxing_in_the_gas_in_rev-vdW-DF2": -9.6, "the_D4_term_of_r²SCAN-D4": 83.5, "the_D4_term_of_PBE0-D4": 136.2}, "in_rev-vdW-DF2": {"mean_bonds_Å": {"measured": {"Ga–Cl": 2.203, "Ga–N": 2.041}, "relaxed_crystal": {"Ga–Cl": 2.233, "Ga–N": 2.06}, "gas": {"Ga–Cl": 2.227, "Ga–N": 2.052}}, "crystal": {"density_g_per_cm3": 1.338, "short_contacts_between_molecules_Å": {"Cl···H": 2.77, "C···C": 3.34, "H···H": 2.22, "Ga···C": 4.34}, "space_group": "C2/c", "hall_symbol": "-C 2yc", "cell_Å_and_degrees": [11.391, 12.719, 13.978, 90.0, 108.172, 90.0], "fractional_sites": "Ga 0.5000 0.2442 0.2500; Cl 0.5000 0.4197 0.2500; N 0.6520 0.1667 0.3235; N 0.5257 0.2185 0.4066; C 0.6289 0.1666 0.4122; C 0.7108 0.1139 0.5051; C 0.8052 0.1586 0.2346; C 0.6722 0.0004 0.2399; C 0.4314 0.1699 0.5394; C 0.4193 0.3553 0.4720; C 0.7388 0.0973 0.2966; C 0.4963 0.2546 0.4960; H 0.7075 0.1547 0.5735; H 0.8076 0.1106 0.5065; H 0.6794 0.0325 0.5090; H 0.7371 0.1899 0.1663; H 0.8700 0.1072 0.2123; H 0.3571 0.7256 0.2776; H 0.6243 0.9575 0.2854; H 0.7387 0.9468 0.2223; H 0.6027 0.0251 0.1690; H 0.4865 0.0972 0.5562; H 0.3400 0.1510 0.4861; H 0.4177 0.1979 0.6100; H 0.4676 0.4170 0.4438; H 0.4006 0.3844 0.5402; H 0.8301 0.8410 0.4135; H 0.8088 0.0699 0.3664; H 0.5837 0.2743 0.5554"}, "gas": {"Ga(iPr-amd)2Cl": {"search": "The learned potential OrbMol-v2 relaxed 64 shaken starts, with any groups turned, and no other isomer tried. DFT relaxed the shape that it has in the crystal's start, and the potential's lowest. The second ended lower, by 3.6 kJ/mol.", "ligand_atoms_at_bonding_distance": "Ga has 1 Cl and 4 N", "dipole_D": 4.72, "structure_Å": "Ga 0.258 0.107 0.152; Cl 2.065 0.857 1.214; N -0.037 -1.825 -0.282; N -0.530 -1.046 1.722; N -1.228 1.300 -0.462; N 0.595 1.072 -1.685; C -0.491 -2.120 0.945; C -0.583 1.675 -1.576; C -0.920 -3.502 1.351; C -1.159 2.639 -2.573; C 1.376 -3.253 -1.696; C -0.648 -2.050 -2.645; C -0.975 0.315 3.691; C 0.694 -1.572 3.803; C -2.654 2.723 0.944; C -3.376 0.381 0.279; C 2.307 2.817 -2.038; C 2.722 0.409 -2.664; C -0.041 -2.737 -1.418; C -0.619 -1.080 3.178; C -2.608 1.639 -0.140; C 1.675 1.518 -2.557; H -0.110 -4.228 1.184; H -1.781 -3.824 0.744; H -1.212 -3.538 2.406; H -1.428 3.590 -2.088; H -2.079 2.223 -3.014; H -0.454 2.846 -3.386; H 2.051 -2.412 -1.914; H 1.385 -3.942 -2.555; H 1.776 -3.785 -0.819; H -1.685 -1.739 -2.441; H -0.651 -2.730 -3.511; H -0.070 -1.150 -2.903; H -1.955 0.638 3.308; H -0.214 1.042 3.368; H -1.018 0.321 4.790; H 0.947 -2.584 3.449; H 0.616 -1.602 4.901; H 1.516 -0.897 3.521; H -2.150 2.371 1.856; H -3.694 2.984 1.197; H -2.138 3.634 0.606; H -3.377 -0.360 -0.535; H -4.419 0.627 0.529; H -2.900 -0.082 1.156; H 1.561 3.625 -1.974; H 2.719 2.654 -1.031; H 3.118 3.151 -2.706; H 3.111 0.160 -1.664; H 2.290 -0.498 -3.110; H 3.564 0.735 -3.293; H -0.678 -3.608 -1.172; H -1.435 -1.768 3.481; H -3.095 2.043 -1.047; H 1.275 1.702 -3.575"}}}, "run_times": ["r²SCAN single point on a molecule, to choose its spin, in VASP (56 atoms): 83 s on 16 vCPUs (AMD EPYC).", "rev-vdW-DF2 relaxation of a crystal and its cell in VASP (112 atoms): 942 s on 16 vCPUs (AMD EPYC).", "single points on a crystal, up to r²SCAN+rVV10, in VASP (112 atoms): 539 s on 16 vCPUs (Intel Xeon).", "single points on a crystal, up to PBE0, in VASP (112 atoms): 3,652 s on 16 vCPUs (AMD EPYC).", "rev-vdW-DF2 single point on a molecule in its crystal's shape, in VASP (56 atoms): 209 s on 16 vCPUs (AMD EPYC).", "a search of a molecule's shapes, with the learned potential OrbMol-v2 (56 atoms): 284 s on 8 vCPUs (Intel Xeon).", "rev-vdW-DF2 relaxation of a molecule in VASP, 2 runs (56 atoms): 786 to 1,091 s each on 16 vCPUs (AMD EPYC, Intel Xeon).", "single points on a molecule, up to r²SCAN+rVV10, in VASP (56 atoms): 616 s on 16 vCPUs (AMD EPYC).", "single points on a molecule, up to PBE0, in VASP (56 atoms): 670 s on 16 vCPUs (AMD EPYC)."]}